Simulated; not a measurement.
{"formula": "Ba2TmNbO6", "space_group": "Fm-3m", "property": "point defect", "of": {"defect": "N on O's site"}, "method": {"name": "HSE06 supercell at one k-point, with the atoms held where r²SCAN left them after a search in PBEsol, and corrected for its size", "program": "VASP 6.6.1, with our DFT code for the band gap and the permittivities, and pydefect 0.10.1 for the correction"}, "notes": ["In such a compound of Nb, HSE06's gap may be too wide as well as too narrow, and the levels' depths err with it.", "The remaining notes are on the crystal's structure and ground state.", "Tm is calculated as trivalent, with its 4f electrons held in the core, so their moment and levels are left out. Its PAW file is pslibrary's, regenerated with an added f projector that was set by agreement with VASP.", "Tm's empty 4f level may really lie below the conduction band, and narrow the gap.", "The gap in r²SCAN is usually too narrow, unless a real 4f level lies inside it."], "caution": "Some of these results are doubtful; see the notes after them.", "structure": {"cell": {"a": 8.396}, "sites": [["Ba", "8c", 0.25, 0.25, 0.25], ["Tm", "4a", 0, 0, 0], ["Nb", "4b", 0.5, 0.5, 0.5], ["O", "24e", 0.2622, 0, 0]], "relaxed_in": "r²SCAN", "starting_structure": "a calculated one from the Materials Project"}, "values": {"host_band_gap_eV": 4.5, "stable_charges": [3, 2, 1, -1], "further_charges_may_be_stable": true, "transition_levels": [{"charges": "+3/+2", "above_valence_band_eV": 1.01, "below_conduction_band_eV": 3.49}, {"charges": "+2/+1", "above_valence_band_eV": 1.68, "below_conduction_band_eV": 2.82}, {"charges": "+1/-1", "above_valence_band_eV": 1.69, "below_conduction_band_eV": 2.8}]}, "ground_state": {"method": "r²SCAN", "program": "our DFT code", "energy_above_hull_meV_per_atom": 0, "magnetic_order_without_4f_moments": "none"}, "notes_on_the_results": {"notes": ["Charges from +3 to −1 were calculated, in a supercell of 60 atoms whose images lie 10.3 Å apart. There, at one mean-value k-point, away from Γ, VASP relaxed 17 defect structures with PBEsol, and then, with r²SCAN, the best at each charge that the defect held. A relaxation stops, often at its first step in the second functional, once it is predicted to gain under 4 meV more in the first or 8 meV in the second, and that gain is counted. One that runs out of steps may have up to 50 meV left. The size correction (after Kumagai and Oba) uses a static permittivity of 45.", "VASP then ran HSE06 on five of the defect's structures and on the perfect cell, with the atoms held. Those are the states that were stable in r²SCAN or might become so, and the hybrid hasn't tested any other charge. The valence-band top is the perfect cell's highest level, moved by r²SCAN's step from its k-point to the true top, and the gap of 4.5 eV is HSE06's by our DFT code. The 4f electrons of Tm are held in the core, so any band edge, level or trapping that they would bring is left out.", "As the Fermi level rises through the gap, the defect's charge goes from +3 to +2, then +1, then −1. (+3/+2) lies 1.01 eV above the valence-band top and 3.49 eV below the conduction-band bottom. (+2/+1) lies 1.68 eV above the valence-band top and 2.82 eV below the conduction-band bottom. (+1/−1) lies 1.69 eV above the valence-band top and 2.80 eV below the conduction-band bottom. It takes more than one electron at once, but there the charge 0 lies 0.02 eV higher, so near that a negative U isn't shown.", "Counting from the valence-band top, the study from r²SCAN's energies, in the same gap, has (+3/+2) at 0.82 eV; (+2/0) at 1.57 eV; (0/−1) at 1.73 eV.", "At a charge of −1, it has 1 Nb at 1.88 Å and 1 Tm at 2.24 Å, where O had 1 Nb at 2.00 Å and 1 Tm at 2.20 Å. At a charge of +1, it has 1 O at 1.54 Å and 1 Nb at 2.02 Å, where O had 1 Nb at 2.00 Å and 1 Tm at 2.20 Å (of which 1 Tm is now 2.42 Å away), and lies 0.7 Å off the site, and one O atom has moved 0.8 Å towards the defect's site. At a charge of +2, with one unpaired electron and 61% of the atoms' spin on one N, it has 1 O at 1.39 Å and 1 Nb at 2.11 Å, where O had 1 Nb at 2.00 Å and 1 Tm at 2.20 Å (of which 1 Tm is now 2.56 Å away), and lies 0.8 Å off the site, and one O atom has moved 0.8 Å towards the defect's site. At a charge of +3, it has 2 O at 1.48 Å and 1 Nb at 2.04 Å, where O had 1 Nb at 2.00 Å and 1 Tm at 2.20 Å (of which 1 Tm is now 2.89 Å away), and lies 1.0 Å off the site, and 2 O atoms have moved 0.6 to 0.7 Å towards the defect's site.", "At a charge of +3, HSE06 leaves a force of 0.8 eV/Å, net of any in the perfect cell, on an atom, so that state might gain up to some tenths of an eV by relaxing.", "No charge more positive than +3 was calculated, though it may reach one, so a level may be missing. Only the nearest neighbours are listed, so longer bonds may be left out.", "Another form of this crystal is 1 meV per atom lower, so this one may be unstable to a distortion that this supercell can't hold."], "on_the_method": {"known_error": "Only two deep acceptors' levels were checked, which were 0.06 and 0.13 eV deeper than measured."}}, "run_times": {"this_property": ["Our DFT code, r²SCAN single point (10 atoms, 4×4×4 k-mesh): 6 s on 4 vCPUs (AMD EPYC).", "Our DFT code, HSE06 single point (10 atoms, 4×4×4 k-mesh): 11 s on 16 vCPUs (AMD EPYC).", "Our DFT code, r²SCAN single point with band energies (10 atoms, 5×5×5 k-mesh, bands at 4 k-points): 5 s on 4 vCPUs (AMD EPYC).", "Our DFT code, r²SCAN DFPT Γ-point phonons, permittivity and Born charges with their ground state (10 atoms, 4×4×4 k-mesh, 4×4×4 k-mesh for the field's response in a reduced basis, 8×8×8 k-mesh for the sum of the electric susceptibility): 3.4 min on 4 vCPUs (AMD EPYC).", "pydefect, finite-size charge corrections, 21 runs: 2 to 3 s each on 4 vCPUs, summing to 49 s.", "Its runs, timed or not, include those on the perfect crystal, and the semilocal search for the defect's structures."]}}